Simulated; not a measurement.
{"material": "amorphous SiO₂/largely crystalline HfO₂ with an oxide layer of 75% Sr and 25% Nd", "family": "dipole layers between amorphous silica and largely crystalline hafnia", "design": {"dopant": "Nd", "codopant": "Sr", "share": 75}, "added_cations_1e14_per_cm2": {"Nd": 1.81, "Sr": 5.44}, "method": "Learned potentials made this structure. NEP89 quenched the two films, and PET-MAD relaxed them, and then, with every mass set to 25 u, melted the middle of the stack at 5000 K, held it at 3200 K for 4.5 ps, cooled it to 1400 K in 9 ps and then to 100 K, and relaxed it. r²SCAN in our DFT code at 500 eV (PAW, Γ point, dipole correction) then relaxed it for up to 12 steps, towards 0.12 eV/Å. Atoms tagged 0 stayed where the potentials put them, and those tagged 2 moved as one body. The undoped stacks' and crystalline oxides' values were calculated beforehand in our DFT code, with the same PAW files. A threshold shift is the vacuum step of a blank, which is the same stack with a layer of HfO₂, less this stack's. The learned potential is poor for open 4f shells, so it melted La in place of Nd, and only the DFT relaxation tells the two apart. There Nd is trivalent, with its 4f electrons held in the core, so their levels are left out of the gap.", "check_against_measurements": "This method missed its check: for six elements, differences between mean shifts were 0.32 V off, where 0.25 was allowed and predicting no change gives 0.44. That supports a large change's direction, and not its size. The other quantities are unchecked. No measured shift was compared for Nd. Measured with Sr alone, in other stacks: the most negative of five caps of unknown dose (Kirsch et al., Applied Physics Letters, 2008), whose shifts were 0.25 to 0.6 V in size (Sivasubramani et al., VLSI Symposium 2007).", "limits": "There is no silicon channel, gate metal or fixed charge, and the layer was put at the interface by hand. The potentials have no explicit long-range electrostatics. PET-MAD's energies favour large dipoles more than r²SCAN's do, so it probably exaggerates differences between layers. The slab's free faces can set its gap. The melt's height is fixed by an assumed volume for each oxide, which the added thickness mostly repeats.", "note": "This is one small glass. Its step scatters from glass to glass by 0.6 to 1.2 V, depending on the layer, so only the mean of many is a prediction. A state's shares are as our DFT code divides it among the atoms, and another division would give other shares.", "caution": "Some of these results are doubtful; see the notes after them.", "zero_of_the_shifts": "The blank only adds HfO₂ to HfO₂, which should shift nothing, yet its vacuum step lies 0.26 ± 0.05 V from that of the stack with no layer, for an unknown cause. So the zero of these shifts is unsure by about that much, and those from the blank were mostly more negative than the measured ones.", "threshold_shift_of_all_cells_V": {"mean": -0.955, "standard_error": 0.083, "cells": 128, "mean_from_the_stack_with_no_layer": -0.69}, "r2SCAN": {"vacuum_step_hafnia_less_silica_eV": 0.96, "slab_gap_eV": 3.106, "highest_filled_state_shares": {"O": 0.94, "Si": 0.0, "Hf": 0.05, "Sr": 0.01, "Nd": 0.0}, "lowest_empty_state_shares": {"O": 0.69, "Si": 0.28, "Hf": 0.0, "Sr": 0.03, "Nd": 0.0}, "threshold_shift_V": -2.663, "largest_force_left_eV_per_angstrom": 0.22, "dopants": {"Nd": {"effective_coordination_number": 5.26, "oxygen_bond_angstrom": 2.38, "share_of_its_oxygens_on_Si": 0.64, "share_of_its_oxygens_on_Hf": 0.45}, "Sr": {"effective_coordination_number": 5.55, "oxygen_bond_angstrom": 2.551, "share_of_its_oxygens_on_Si": 0.68, "share_of_its_oxygens_on_Hf": 0.35}}, "Si_O_Si_bridges": 42, "oxygens_on_one_Si": 12, "O_O_bonds": 0}, "structure_from_the_learned_potentials": {"cell_angstrom": [10.5, 10.5, 29.0], "elements": "O O O O O Si Si Si Si O Si Si O O O O O O O O Si Si O O Si Si O O O O Si O O Si Si O O Si O O Si Si Si Si O Si O O O O O O Si Si O O O Si O O O O O Si O O O O O Si O O Hf O Hf Hf Hf Hf O O O O O O O O O O O Hf O O O O O O O O O O O O O O Hf Hf Hf O O O O O Hf Hf Hf O O O O O Hf Hf Hf Hf Hf Hf O Hf O Hf Hf O O O O O Hf Hf O O Hf O O O O O Sr Sr O Sr O O O O Nd Sr O Sr Nd O Sr", "tags": "01101001111001001110010101100011110000111111101110000111000000000011100122111121112121122122212112121221121221212121121212212222112211112122211211111111111111111", "positions_angstrom": [[1.5, 6.109, 8.55], [10.071, 10.283, 13.912], [1.244, 9.984, 11.699], [9.453, 1.032, 5.223], [10.159, 8.09, 12.574], [4.208, 8.184, 6.228], [9.647, 2.476, 6.018], [9.659, 6.923, 11.607], [2.02, 9.893, 10.302], [2.844, 6.881, 12.408], [7.928, 4.053, 9.508], [3.072, 6.487, 8.416], [7.533, 4.379, 7.919], [10.074, 3.364, 12.838], [8.498, 3.562, 5.604], [2.8, 2.696, 7.542], [1.998, 0.929, 9.68], [1.453, 3.536, 11.029], [5.446, 6.614, 11.857], [9.347, 2.106, 7.581], [7.524, 4.675, 6.332], [10.467, 4.048, 11.465], [7.769, 8.031, 7.661], [3.865, 2.214, 11.16], [6.704, 9.218, 7.691], [0.448, 7.385, 8.841], [8.1, 6.663, 11.94], [3.265, 4.152, 5.457], [8.193, 6.123, 5.948], [9.105, 8.671, 5.421], [2.871, 3.27, 11.866], [6.976, 1.59, 18.089], [8.882, 0.579, 9.76], [7.645, 1.232, 10.662], [9.963, 10.041, 5.734], [0.976, 9.902, 5.215], [5.645, 8.907, 6.506], [2.952, 1.328, 8.406], [6.164, 0.455, 10.711], [2.721, 3.202, 13.463], [6.808, 5.663, 11.848], [3.874, 6.228, 11.444], [0.583, 9.357, 13.068], [5.867, 10.477, 15.083], [9.853, 7.17, 10.007], [2.338, 2.895, 5.985], [7.984, 1.567, 12.147], [3.782, 6.588, 9.844], [6.897, 5.079, 10.252], [3.351, 7.867, 7.581], [0.69, 3.065, 5.853], [9.98, 10.101, 7.356], [4.397, 5.188, 6.096], [5.006, 10.225, 9.833], [5.82, 9.072, 9.047], [3.811, 4.604, 11.418], [5.934, 4.643, 5.892], [2.359, 10.478, 5.83], [3.961, 5.355, 7.664], [3.424, 9.337, 5.408], [2.252, 0.192, 7.462], [2.692, 1.472, 5.235], [4.458, 0.77, 8.67], [8.807, 7.499, 6.554], [10.143, 7.243, 7.418], [4.354, 6.725, 5.481], [1.335, 8.699, 9.349], [9.415, 4.041, 10.15], [7.227, 2.584, 9.742], [9.003, 0.622, 8.138], [7.481, 0.161, 7.708], [3.663, 9.618, 10.543], [3.946, 5.038, 23.357], [5.096, 3.287, 23.781], [0.139, 6.683, 18.197], [5.564, 3.105, 18.299], [1.868, 8.334, 16.007], [8.211, 8.53, 19.61], [10.346, 3.297, 23.785], [1.788, 10.342, 19.925], [3.605, 7.545, 15.797], [9.399, 10.287, 19.872], [2.654, 3.295, 23.732], [9.265, 3.336, 19.553], [5.416, 5.038, 21.968], [6.785, 3.259, 20.146], [1.46, 5.006, 18.019], [5.415, 8.54, 21.965], [10.342, 10.296, 23.78], [2.784, 1.791, 19.683], [7.9, 10.294, 23.731], [7.942, 8.544, 21.774], [5.417, 1.542, 21.962], [4.654, 0.382, 14.049], [2.651, 10.292, 23.728], [7.118, 8.783, 17.882], [6.372, 8.949, 14.9], [2.695, 1.547, 21.773], [1.719, 8.228, 18.09], [2.693, 8.546, 21.768], [9.725, 8.645, 17.949], [5.093, 10.29, 23.778], [5.09, 6.788, 23.78], [9.693, 1.4, 17.922], [5.808, 10.324, 18.345], [1.281, 10.297, 22.255], [0.403, 10.332, 18.324], [7.944, 5.043, 21.776], [10.342, 6.793, 23.781], [0.395, 6.984, 16.025], [7.899, 6.797, 23.731], [3.873, 6.535, 19.358], [6.534, 3.291, 22.256], [8.303, 1.566, 19.63], [1.284, 3.297, 22.257], [3.959, 3.59, 19.476], [1.76, 1.9, 17.982], [7.946, 1.546, 21.774], [6.834, 10.27, 20.139], [7.903, 3.294, 23.732], [2.615, 5.041, 19.677], [3.944, 8.54, 23.354], [9.194, 8.543, 23.359], [7.965, 5.076, 19.516], [6.53, 6.79, 22.256], [9.197, 5.043, 23.36], [2.65, 6.795, 23.724], [3.949, 1.54, 23.356], [1.391, 6.746, 20.132], [0.082, 3.351, 17.871], [6.532, 10.292, 22.255], [0.165, 8.546, 21.969], [9.283, 6.778, 19.693], [4.522, 1.246, 18.989], [6.846, 6.842, 20.097], [1.327, 10.254, 16.473], [9.198, 1.546, 23.36], [2.905, 8.265, 19.684], [0.167, 1.549, 21.969], [2.695, 5.04, 21.771], [1.279, 6.794, 22.252], [4.467, 3.028, 16.622], [1.455, 3.314, 20.181], [0.165, 5.044, 21.967], [1.791, 8.898, 14.026], [7.129, 1.003, 14.933], [4.269, 8.415, 13.597], [5.694, 2.316, 13.034], [0.082, 5.626, 11.932], [8.636, 8.835, 15.709], [9.373, 5.117, 17.804], [5.04, 0.157, 16.486], [6.755, 4.464, 12.847], [4.402, 9.007, 18.731], [9.217, 1.876, 14.332], [5.377, 6.99, 17.54], [6.547, 4.851, 18.066], [4.891, 3.627, 9.461], [3.042, 1.588, 15.859], [0.149, 3.207, 15.867], [1.086, 4.99, 14.438]]}, "structure_after_r2SCAN": {"cell_angstrom": [10.5, 10.5, 29.0], "elements": "O O O O O Si Si Si Si O Si Si O O O O O O O O Si Si O O Si Si O O O O Si O O Si Si O O Si O O Si Si Si Si O Si O O O O O O Si Si O O O Si O O O O O Si O O O O O Si O O Hf O Hf Hf Hf Hf O O O O O O O O O O O Hf O O O O O O O O O O O O O O Hf Hf Hf O O O O O Hf Hf Hf O O O O O Hf Hf Hf Hf Hf Hf O Hf O Hf Hf O O O O O Hf Hf O O Hf O O O O O Sr Sr O Sr O O O O Nd Sr O Sr Nd O Sr", "tags": "01101001111001001110010101100011110000111111101110000111000000000011100122111121112121122122212112121221121221212121121212212222112211112122211211111111111111111", "positions_angstrom": [[1.5, 6.109, 8.55], [10.089, 10.275, 13.801], [1.041, 10.009, 11.474], [9.453, 1.032, 5.223], [10.289, 8.043, 12.597], [4.208, 8.184, 6.228], [9.647, 2.476, 6.018], [9.673, 6.978, 11.585], [1.961, 9.909, 10.182], [2.91, 6.616, 12.45], [8.007, 4.053, 9.492], [3.072, 6.487, 8.416], [7.533, 4.379, 7.919], [10.304, 3.101, 12.487], [8.498, 3.562, 5.604], [2.8, 2.696, 7.542], [1.846, 0.898, 9.563], [1.606, 3.944, 10.846], [5.49, 6.685, 11.73], [9.347, 2.106, 7.581], [7.524, 4.675, 6.332], [10.547, 4.066, 11.292], [7.769, 8.031, 7.661], [3.621, 2.307, 10.443], [6.704, 9.218, 7.691], [0.472, 7.381, 8.812], [8.082, 7.005, 11.817], [3.265, 4.152, 5.457], [8.193, 6.123, 5.948], [9.105, 8.671, 5.421], [2.941, 3.261, 11.548], [7.001, 1.568, 17.509], [8.858, 0.59, 9.756], [7.609, 1.272, 10.653], [9.963, 10.041, 5.734], [0.976, 9.902, 5.215], [5.645, 8.907, 6.506], [2.952, 1.328, 8.406], [6.176, 0.448, 10.641], [2.86, 2.989, 13.126], [6.921, 5.862, 11.811], [3.967, 6.089, 11.436], [0.615, 9.425, 12.915], [6.003, 10.693, 14.457], [9.916, 7.198, 10.0], [2.338, 2.895, 5.985], [7.943, 1.733, 12.093], [3.757, 6.491, 9.857], [7.056, 5.096, 10.308], [3.351, 7.867, 7.581], [0.69, 3.065, 5.853], [9.98, 10.101, 7.356], [4.397, 5.188, 6.096], [4.995, 10.234, 9.808], [5.792, 9.05, 9.03], [4.164, 4.465, 11.434], [5.934, 4.643, 5.892], [2.359, 10.478, 5.83], [3.961, 5.355, 7.664], [3.424, 9.337, 5.408], [2.252, 0.192, 7.462], [2.692, 1.472, 5.235], [4.458, 0.77, 8.67], [8.807, 7.499, 6.554], [10.143, 7.243, 7.418], [4.354, 6.725, 5.481], [1.382, 8.672, 9.237], [9.541, 4.053, 9.953], [7.266, 2.607, 9.675], [9.003, 0.622, 8.138], [7.481, 0.161, 7.708], [3.612, 9.645, 10.509], [3.942, 5.039, 22.744], [5.092, 3.288, 23.169], [0.183, 6.691, 17.688], [5.613, 3.096, 17.668], [2.031, 8.314, 15.565], [8.208, 8.522, 19.015], [10.342, 3.297, 23.173], [1.806, 10.366, 19.323], [3.755, 7.527, 15.309], [9.408, 10.262, 19.304], [2.65, 3.295, 23.12], [9.279, 3.325, 19.011], [5.413, 5.039, 21.355], [6.784, 3.252, 19.525], [1.54, 5.038, 17.394], [5.412, 8.541, 21.352], [10.339, 10.296, 23.168], [2.824, 1.792, 19.052], [7.897, 10.295, 23.118], [7.939, 8.544, 21.161], [5.413, 1.542, 21.35], [4.78, 0.71, 13.491], [2.647, 10.292, 23.115], [7.138, 8.752, 17.244], [6.608, 9.254, 14.055], [2.691, 1.547, 21.16], [1.74, 8.225, 17.58], [2.69, 8.546, 21.156], [9.747, 8.625, 17.355], [5.089, 10.291, 23.165], [5.087, 6.789, 23.168], [9.761, 1.396, 17.376], [5.842, 10.304, 17.693], [1.278, 10.297, 21.642], [0.403, 10.291, 17.772], [7.94, 5.043, 21.163], [10.338, 6.794, 23.169], [0.523, 7.011, 15.496], [7.896, 6.798, 23.118], [3.907, 6.538, 18.834], [6.531, 3.291, 21.643], [8.314, 1.546, 19.048], [1.281, 3.298, 21.644], [4.001, 3.582, 18.84], [1.849, 2.006, 17.352], [7.942, 1.547, 21.162], [6.826, 10.268, 19.51], [7.899, 3.295, 23.12], [2.66, 5.032, 19.08], [3.94, 8.54, 22.741], [9.19, 8.544, 22.746], [7.998, 5.065, 18.925], [6.527, 6.791, 21.644], [9.193, 5.044, 22.747], [2.646, 6.796, 23.111], [3.945, 1.541, 22.744], [1.406, 6.717, 19.53], [0.163, 3.349, 17.409], [6.528, 10.292, 21.643], [0.162, 8.546, 21.356], [9.3, 6.8, 19.15], [4.467, 1.247, 18.14], [6.842, 6.842, 19.456], [1.579, 10.26, 16.058], [9.194, 1.546, 22.747], [2.961, 8.267, 19.13], [0.163, 1.55, 21.357], [2.691, 5.041, 21.158], [1.276, 6.795, 21.64], [4.64, 3.081, 15.883], [1.459, 3.318, 19.536], [0.162, 5.045, 21.354], [1.993, 9.126, 13.666], [7.094, 1.363, 14.689], [4.375, 8.607, 13.162], [5.61, 3.083, 13.59], [-0.136, 5.566, 11.952], [8.653, 8.504, 15.083], [9.431, 5.129, 17.291], [5.06, -0.016, 15.809], [7.016, 4.872, 13.011], [4.441, 9.026, 18.191], [9.252, 1.893, 14.082], [5.446, 6.937, 17.09], [6.625, 4.824, 17.437], [5.038, 3.65, 9.257], [3.14, 1.42, 15.332], [0.142, 3.252, 15.411], [1.312, 4.998, 14.21]]}, "notes_on_the_results": {"known_limit": "Where our DFT code holds a lanthanide's 4f shell in the core, it uses pslibrary's PAW files with an added f projector. That projector was set by agreement with VASP, so a repeat in VASP isn't wholly independent. "}, "run_times": ["melt and quench of 2 cells with the learned potential PET-MAD, 64 runs (161 atoms): 1,930 to 5,712 s each on 4 vCPUs (AMD EPYC, Intel Xeon).", "r²SCAN relaxation in our DFT code, 128 runs (161 atoms): 146 to 1,354 s each on 16 vCPUs (AMD EPYC, Intel Xeon).", "HSE06 single point in our DFT code, 4 runs (161 atoms): 535 to 1,103 s each on 16 vCPUs (AMD EPYC, Intel Xeon)."]}